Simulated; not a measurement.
{"formula": "Sc8RhPd2", "space_group": "C2/m", "property": "Bader charges", "method": {"name": "r²SCAN, with Bader's analysis of the density", "program": "our DFT code", "known_error": "In our tests on over 100 crystals, our DFT code's and VASP's mean charges of an element differed by 0.01 e in the median, and by about 0.3 e at most, in perchlorates, where our DFT code's match a calculation with all the electrons."}, "notes": ["Sites are numbered by element in the order of the structure's list, and are given only where an element's atoms differ by 0.05 e or more.", "A Bader charge is not an oxidation state: in a salt it's usually smaller, and in an alloy it also counts how the atoms share the space.", "Our own script averages the atoms' charges, and gives any maximum of the density on a bond between two like atoms of a non-metal or metalloid to those atoms.", "Electrons between the atoms, as in an electride, count as an atom's unless the density has a maximum there."], "values": {"mean_charges_e": {"Sc": 1.28, "Rh": -3.75, "Pd": -3.25}, "charges_of_unlike_sites_e": {"Sc1": 1.19, "Sc2": 1.36, "Sc3": 1.27, "Sc4": 1.3}, "mean_basin_volumes_Å3": {"Sc": 13.9, "Rh": 41.5, "Pd": 37.8}}, "structure": {"cell": {"a": 15.891, "b": 4.777, "c": 6.373, "beta": 109.33}, "sites": [["Sc", "4i", 0.0964, 0, 0.4419], ["Sc", "4i", 0.1657, 0, 0.9642], ["Sc", "4i", 0.3042, 0, 0.7035], ["Sc", "4i", 0.4707, 0, 0.2096], ["Rh", "2a", 0, 0, 0], ["Pd", "4i", 0.3182, 0, 0.3049]], "relaxed_in": "r²SCAN", "starting_structure": "a calculated one from the Alexandria database"}, "ground_state": {"method": "r²SCAN", "program": "our DFT code", "energy_above_hull_meV_per_atom": 19, "magnetic_order": "none"}, "run_times": {"this_property": ["Our DFT code, r²SCAN single point with Bader charges (11 atoms, 432 k-points): 20 s on 16 vCPUs (AMD EPYC)."]}}